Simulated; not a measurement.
{"material": "amorphous SiO₂/largely crystalline HfO₂ with an oxide layer of 50% Lu and 50% P", "family": "dipole layers between amorphous silica and largely crystalline hafnia", "design": {"dopant": "P", "codopant": "Lu", "share": 50}, "added_cations_1e14_per_cm2": {"Lu": 3.63, "P": 3.63}, "method": "Learned potentials made this structure. NEP89 quenched the two films, and PET-MAD relaxed them, and then, with every mass set to 25 u, melted the middle of the stack at 5000 K, held it at 3200 K for 4.5 ps, cooled it to 1400 K in 9 ps and then to 100 K, and relaxed it. r²SCAN at 500 eV (PAW, Γ point, dipole correction) then relaxed it for up to 12 steps, towards 0.12 eV/Å. Atoms tagged 0 stayed where the potentials put them, and those tagged 2 moved as one body. The undoped stacks' and crystalline oxides' values were calculated beforehand in the DFT code, with the same PAW files. A threshold shift is the vacuum step of a blank, which is the same stack with a layer of HfO₂, less this stack's. In trials with P alone, no chain of bonds joined the silica to the hafnia in 3 of 16 cells. The shift of such a cell is that of two separate faces with the oxide between them, and not of a bonded gate stack.", "check_against_measurements": "This method missed its check: for six elements, differences between mean shifts were 0.32 V off, where 0.25 was allowed and predicting no change gives 0.44. That supports a large change's direction, and not its size. The other quantities are unchecked. No measured shift was compared for Lu. No measured shift was compared for P.", "limits": "There is no silicon channel, gate metal or fixed charge, and the layer was put at the interface by hand. The potentials have no explicit long-range electrostatics. PET-MAD's energies favour large dipoles more than r²SCAN's do, so it probably exaggerates differences between layers. The slab's free faces can set its gap. The melt's height is fixed by an assumed volume for each oxide, which the added thickness mostly repeats.", "note": "This is one small glass. Its step scatters from glass to glass by 0.6 to 1.2 V, depending on the layer, so only the mean of many is a prediction. A state's shares are as the DFT code divides it among the atoms, and another division would give other shares.", "zero_of_the_shifts": "The blank only adds HfO₂ to HfO₂, which should shift nothing, yet its vacuum step lies 0.26 ± 0.05 V from that of the stack with no layer, for an unknown cause. So the zero of these shifts is unsure by about that much, and those from the blank were mostly more negative than the measured ones.", "threshold_shift_of_all_cells_V": {"mean": -0.295, "standard_error": 0.094, "cells": 126, "mean_from_the_stack_with_no_layer": -0.034}, "r2SCAN": {"vacuum_step_hafnia_less_silica_eV": -1.188, "slab_gap_eV": 3.563, "highest_filled_state_shares": {"O": 0.88, "Si": 0.0, "Hf": 0.04, "Lu": 0.08, "P": 0.0}, "lowest_empty_state_shares": {"O": 0.48, "Si": 0.0, "Hf": 0.52, "Lu": 0.0, "P": 0.0}, "threshold_shift_V": -0.201, "largest_force_left_eV_per_angstrom": 0.432, "dopants": {"Lu": {"effective_coordination_number": 5.49, "oxygen_bond_angstrom": 2.227, "share_of_its_oxygens_on_Si": 0.14, "share_of_its_oxygens_on_Hf": 0.68}, "P": {"effective_coordination_number": 3.89, "oxygen_bond_angstrom": 1.54, "share_of_its_oxygens_on_Si": 0.0, "share_of_its_oxygens_on_Hf": 0.67}}, "Si_O_Si_bridges": 47, "oxygens_on_one_Si": 2, "O_O_bonds": 0}, "structure_from_the_learned_potentials": {"cell_angstrom": [10.5, 10.5, 30.0], "elements": "O O O Si O O Si Si O O O O O O Si O O Si Si O O O Si O O Si Si Si Si O O O Si Si O O O O O O O O O Si O Si O O O O O O Si Si Si O Si O Si O Si O O Si O Si Si O O O O O O O Hf O O O Hf O O O Hf O O O O Hf Hf Hf O Hf Hf Hf O Hf Hf O Hf O Hf Hf O O O Hf Hf O O O O O Hf O O O Hf O O O Hf Hf O Hf O Hf Hf O O O O O O O O O Hf O O O O O O O O O O O Lu O O Lu O P O O P O P O O O Lu P Lu O O O", "tags": "001010111011001110000110000011110101011110001100110011000111111100001100212122211211121222112121112111212212211112122212222121111112221122221212111111111111111111111111", "positions_angstrom": [[1.993, 1.491, 9.008], [4.124, 2.274, 7.611], [9.856, 8.646, 12.909], [9.264, 4.665, 6.087], [8.59, 8.817, 10.106], [5.684, 2.677, 5.58], [4.691, 9.971, 9.67], [3.788, 4.008, 11.321], [8.199, 0.817, 10.484], [8.797, 4.752, 7.642], [7.294, 8.319, 12.336], [1.004, 5.754, 9.854], [2.145, 7.383, 8.072], [10.11, 0.345, 8.764], [6.48, 5.36, 10.681], [7.881, 8.72, 14.871], [3.495, 3.617, 9.794], [0.971, 0.713, 8.001], [4.201, 2.12, 6.006], [4.209, 0.537, 5.644], [8.827, 8.846, 6.097], [3.988, 2.666, 12.191], [8.699, 10.275, 9.355], [0.707, 1.694, 6.718], [6.186, 9.282, 6.076], [2.077, 8.446, 6.839], [9.853, 7.606, 6.407], [4.667, 9.713, 6.464], [4.738, 1.28, 11.845], [4.124, 0.011, 12.63], [7.75, 4.972, 11.626], [6.591, 4.562, 9.27], [0.854, 7.152, 9.036], [8.927, 3.869, 11.406], [7.365, 2.613, 7.711], [6.288, 1.499, 12.203], [4.688, 10.034, 8.053], [3.585, 9.082, 10.486], [0.983, 6.744, 12.373], [0.641, 8.232, 10.287], [1.76, 9.31, 12.412], [10.065, 7.369, 8.033], [2.804, 2.816, 5.433], [7.881, 3.848, 8.628], [4.584, 0.995, 10.241], [7.86, 1.227, 12.017], [1.689, 9.894, 7.443], [1.978, 3.761, 7.71], [10.377, 4.424, 11.81], [6.609, 6.906, 10.273], [3.549, 8.567, 6.163], [7.71, 10.076, 8.1], [3.391, 9.124, 12.143], [1.091, 5.411, 11.452], [2.926, 2.761, 8.578], [8.186, 3.61, 5.414], [1.425, 3.113, 6.324], [6.101, 9.426, 10.223], [8.308, 9.041, 13.374], [8.32, 0.149, 13.11], [7.157, 8.339, 10.734], [8.661, 2.588, 12.335], [3.849, 7.846, 12.965], [0.613, 8.271, 11.929], [9.304, 6.249, 5.67], [7.235, 2.443, 6.088], [7.643, 9.903, 6.489], [7.726, 0.898, 5.798], [8.879, 3.439, 9.839], [2.501, 4.78, 11.91], [0.268, 4.088, 5.754], [0.856, 7.983, 5.855], [8.284, 4.814, 24.534], [8.54, 9.992, 18.178], [1.74, 3.062, 24.158], [2.985, 2.805, 19.341], [8.282, 1.315, 24.529], [0.269, 10.063, 22.772], [9.655, 8.312, 23.059], [0.591, 0.271, 20.036], [7.107, 6.328, 16.931], [0.267, 3.064, 22.77], [3.38, 9.248, 17.329], [4.123, 8.447, 20.928], [9.488, 4.887, 20.849], [2.992, 10.07, 22.574], [1.767, 7.805, 19.897], [1.741, 10.063, 24.16], [1.741, 6.561, 24.153], [6.992, 6.562, 24.161], [9.305, 5.528, 16.059], [1.652, 1.4, 18.71], [4.407, 8.314, 23.056], [1.868, 9.512, 20.819], [3.035, 8.315, 24.526], [8.805, 9.97, 20.291], [7.202, 5.983, 20.487], [6.969, 9.436, 20.376], [6.988, 3.062, 24.158], [3.277, 6.197, 18.256], [5.191, 10.128, 19.979], [4.993, 5.875, 17.264], [0.592, 1.314, 24.586], [3.064, 10.3, 19.383], [3.035, 4.812, 24.524], [9.655, 1.313, 23.058], [8.896, 3.177, 19.79], [5.844, 8.316, 24.586], [5.517, 3.062, 22.768], [8.478, 4.656, 18.257], [4.676, 1.319, 21.016], [0.274, 2.923, 18.869], [5.924, 2.363, 16.967], [2.994, 6.564, 22.57], [8.94, 1.4, 20.756], [5.52, 6.564, 22.771], [4.402, 1.312, 23.058], [0.594, 4.815, 24.584], [8.54, 7.018, 19.576], [8.243, 10.063, 22.575], [6.99, 10.063, 24.158], [9.653, 4.813, 23.059], [8.285, 8.313, 24.532], [4.914, 3.053, 19.996], [0.594, 8.31, 24.584], [3.483, 6.501, 20.272], [0.012, 6.575, 20.063], [6.952, 3.957, 20.233], [10.087, 8.481, 20.984], [9.616, 0.737, 16.278], [1.676, 5.348, 20.145], [8.242, 6.563, 22.576], [0.269, 6.562, 22.764], [5.843, 4.813, 24.583], [8.213, 2.023, 18.024], [1.529, 10.314, 17.407], [4.406, 4.812, 23.054], [5.841, 1.312, 24.584], [2.988, 3.058, 22.571], [3.034, 1.314, 24.534], [4.353, 4.801, 20.962], [8.239, 3.066, 22.574], [10.244, 7.912, 16.245], [5.521, 10.064, 22.765], [4.808, 7.801, 16.294], [4.164, 5.301, 15.67], [5.084, 4.98, 11.389], [5.604, 6.519, 19.475], [6.806, 8.632, 16.676], [7.263, 3.927, 16.195], [7.074, 0.548, 16.468], [1.878, 4.449, 18.228], [2.402, 8.603, 15.702], [8.025, 5.06, 16.883], [5.26, 9.287, 18.18], [5.184, 3.921, 18.023], [3.16, 1.658, 15.877], [1.29, 5.886, 15.797], [8.441, 0.73, 17.218], [0.268, 6.134, 18.016], [5.634, 1.49, 18.741], [4.421, 2.48, 15.507], [0.726, 9.913, 15.539], [0.082, 6.472, 16.492], [3.227, 6.912, 14.745], [3.964, 0.536, 16.675], [2.285, 2.475, 16.881], [2.245, 1.009, 14.867]]}, "structure_after_r2SCAN": {"cell_angstrom": [10.5, 10.5, 30.0], "elements": "O O O Si O O Si Si O O O O O O Si O O Si Si O O O Si O O Si Si Si Si O O O Si Si O O O O O O O O O Si O Si O O O O O O Si Si Si O Si O Si O Si O O Si O Si Si O O O O O O O Hf O O O Hf O O O Hf O O O O Hf Hf Hf O Hf Hf Hf O Hf Hf O Hf O Hf Hf O O O Hf Hf O O O O O Hf O O O Hf O O O Hf Hf O Hf O Hf Hf O O O O O O O O O Hf O O O O O O O O O O O Lu O O Lu O P O O P O P O O O Lu P Lu O O O", "tags": "001010111011001110000110000011110101011110001100110011000111111100001100212122211211121222112121112111212212211112122212222121111112221122221212111111111111111111111111", "positions_angstrom": [[1.993, 1.491, 9.008], [4.124, 2.274, 7.611], [9.993, 8.893, 12.802], [9.264, 4.665, 6.087], [8.591, 8.807, 10.104], [5.684, 2.677, 5.58], [4.772, 10.037, 9.63], [3.787, 4.013, 11.292], [8.167, 0.802, 10.46], [8.797, 4.752, 7.642], [7.453, 8.215, 12.384], [0.992, 5.764, 9.853], [2.145, 7.383, 8.072], [10.11, 0.345, 8.764], [6.514, 5.312, 10.724], [8.229, 8.659, 14.924], [3.483, 3.67, 9.759], [0.971, 0.713, 8.001], [4.201, 2.12, 6.006], [4.209, 0.537, 5.644], [8.827, 8.846, 6.097], [3.901, 2.614, 12.079], [8.703, 10.263, 9.352], [0.707, 1.694, 6.718], [6.186, 9.282, 6.076], [2.077, 8.446, 6.839], [9.853, 7.606, 6.407], [4.667, 9.713, 6.464], [4.844, 1.341, 11.749], [4.359, -0.04, 12.454], [7.765, 4.872, 11.666], [6.6, 4.544, 9.294], [0.854, 7.152, 9.036], [8.981, 3.822, 11.404], [7.365, 2.613, 7.711], [6.351, 1.732, 12.153], [4.688, 10.034, 8.053], [3.478, 9.302, 10.282], [0.943, 6.785, 12.332], [0.706, 8.283, 10.245], [1.918, 9.278, 12.41], [10.065, 7.369, 8.033], [2.804, 2.816, 5.433], [7.881, 3.848, 8.628], [4.794, 1.082, 10.139], [7.88, 1.234, 11.995], [1.689, 9.894, 7.443], [1.978, 3.761, 7.71], [10.416, 4.427, 11.805], [6.68, 6.855, 10.33], [3.549, 8.567, 6.163], [7.71, 10.076, 8.1], [3.52, 9.16, 11.908], [1.102, 5.433, 11.448], [2.926, 2.761, 8.578], [8.186, 3.61, 5.414], [1.425, 3.113, 6.324], [6.072, 9.342, 10.298], [8.426, 9.034, 13.406], [8.153, 0.099, 13.076], [7.194, 8.298, 10.794], [8.831, 2.501, 12.308], [4.108, 7.765, 12.356], [0.687, 8.32, 11.87], [9.304, 6.249, 5.67], [7.235, 2.443, 6.088], [7.643, 9.903, 6.489], [7.726, 0.898, 5.798], [8.899, 3.433, 9.826], [2.541, 4.855, 11.897], [0.268, 4.088, 5.754], [0.856, 7.983, 5.855], [8.94, 4.975, 23.718], [9.248, 9.88, 17.345], [2.396, 3.222, 23.342], [3.693, 2.916, 18.53], [8.938, 1.476, 23.713], [0.925, 10.223, 21.956], [10.311, 8.472, 22.243], [1.227, 0.301, 19.18], [7.754, 6.018, 16.185], [0.923, 3.224, 21.954], [4.09, 9.366, 16.571], [4.765, 8.565, 20.112], [10.087, 5.123, 20.031], [3.648, 10.23, 21.758], [2.423, 7.959, 18.984], [2.397, 10.223, 23.344], [2.397, 6.722, 23.337], [7.648, 6.723, 23.345], [9.959, 5.426, 15.218], [2.34, 1.472, 17.932], [5.063, 8.475, 22.24], [2.556, 9.612, 19.998], [3.691, 8.475, 23.71], [9.552, 10.199, 19.462], [7.846, 6.103, 19.681], [7.703, 9.555, 19.473], [7.644, 3.222, 23.342], [3.964, 6.017, 17.542], [5.895, 10.308, 19.238], [5.642, 5.818, 16.431], [1.248, 1.474, 23.77], [3.754, 10.486, 18.667], [3.691, 4.972, 23.708], [10.311, 1.473, 22.242], [9.633, 3.262, 19.09], [6.5, 8.477, 23.77], [6.173, 3.222, 21.952], [9.345, 4.461, 17.388], [5.366, 1.493, 20.234], [1.019, 3.021, 18.296], [6.375, 2.269, 16.103], [3.65, 6.725, 21.754], [9.769, 1.537, 20.169], [6.176, 6.725, 21.956], [5.058, 1.472, 22.242], [1.25, 4.976, 23.768], [9.082, 7.108, 18.532], [8.899, 10.224, 21.759], [7.646, 10.223, 23.342], [10.309, 4.974, 22.243], [8.941, 8.473, 23.716], [5.602, 3.187, 19.159], [1.25, 8.47, 23.768], [4.087, 6.609, 19.456], [0.627, 6.725, 19.194], [7.644, 4.13, 19.38], [10.643, 8.574, 20.135], [10.313, 0.765, 15.532], [2.266, 5.528, 19.417], [8.898, 6.723, 21.76], [0.925, 6.723, 21.948], [6.499, 4.973, 23.767], [9.216, 1.766, 17.649], [2.225, 10.377, 16.658], [5.062, 4.973, 22.238], [6.497, 1.473, 23.768], [3.644, 3.219, 21.755], [3.69, 1.475, 23.718], [5.105, 4.995, 20.127], [8.895, 3.227, 21.758], [10.934, 7.81, 15.314], [6.177, 10.224, 21.949], [5.318, 7.729, 15.863], [4.905, 5.237, 14.803], [5.111, 4.93, 11.417], [6.38, 6.764, 18.538], [7.645, 8.228, 16.95], [8.019, 3.648, 15.422], [7.82, 0.876, 15.793], [2.467, 4.491, 17.488], [3.098, 8.676, 14.991], [8.729, 4.821, 16.07], [5.937, 9.484, 17.45], [5.885, 3.894, 17.194], [3.668, 1.796, 15.115], [1.948, 5.741, 15.091], [9.168, 0.732, 16.506], [0.859, 6.18, 17.211], [6.346, 1.564, 18.005], [4.875, 2.602, 14.622], [1.354, 9.891, 14.761], [0.697, 6.385, 15.666], [3.756, 6.825, 14.167], [4.59, 0.777, 15.981], [2.813, 2.622, 16.124], [2.727, 1.09, 14.194]]}, "run_times": ["melt and quench of 2 cells with the learned potential PET-MAD, 64 runs (168 atoms): 2,691 to 5,800 s each on 4 vCPUs (AMD EPYC, Intel Xeon).", "r²SCAN relaxation, 128 runs (168 atoms): 142 to 1,393 s each on 16 vCPUs (AMD EPYC, Intel Xeon).", "HSE06 single point, 4 runs (168 atoms): 432 to 876 s each on 16 vCPUs (AMD EPYC, Intel Xeon)."]}